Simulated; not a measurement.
{"formula": "Mo3Se2S4", "space_group": "P-6m2", "property": "piezoelectric response", "method": {"name": "r²SCAN+rVV10, from the Berry phases and stresses of strained cells, the Born charges and the vibrations at Γ, at 0 K, with the response to a field in r²SCAN", "program": "dft", "known_error": "In our tests of r²SCAN on three crystals like wurtzite, d₃₃ was 2 to 20% from the measured one, and a soft crystal's coefficients, or those whose electrons' and atoms' parts largely cancel, can be much further off."}, "notes": ["The coefficients are the independent ones of one domain, in Voigt's notation, with x along a and y in the plane of a and b. e is for a held strain, and d for a free crystal. Both change sign in the inverted crystal."], "caution": "Some of these results are doubtful; see the notes after them.", "structure": {"cell": {"a": 3.214, "c": 19.584}, "sites": [["Mo", "1a", 0, 0, 0], ["Mo", "2h", "1/3", "2/3", 0.3269], ["Se", "2h", "1/3", "2/3", 0.0863], ["S", "2g", 0, 0, 0.2481], ["S", "2g", 0, 0, 0.4057]], "relaxed_in": "r²SCAN+rVV10", "starting_structure": "a calculated one from the Alexandria database"}, "values": {"largest_longitudinal_e_C_per_m2": null, "largest_longitudinal_d_pC_per_N": null, "largest_shear_d_pC_per_N": null, "size_of_hydrostatic_d_pC_per_N": null, "largest_longitudinal_g_mV_m_per_N": null, "largest_thickness_coupling_k2_percent": null, "largest_shear_thickness_coupling_k2_percent": null, "largest_clamped_film_e31f_C_per_m2": null, "largest_harvesting_figure_GPa": null, "e_C_per_m2": null, "d_pC_per_N": null}, "ground_state": {"method": "r²SCAN+rVV10", "program": "dft", "energy_above_hull_meV_per_atom": 20, "magnetic_order": "none"}, "notes_on_the_results": {"notes": ["No reliable coefficients were found. With the atoms free, the lowest eigenvalue of the elastic constants, which counts a shear's constant twice, is −336.9 GPa, and still −12.7 GPa with the vibrations and strains stiffened by their likely error, so in this method the structure is mechanically unstable. The lowest eigenvalue belongs to the strain ε₄, with x along a and y in the plane of a and b. What the strained cells gave in r²SCAN+rVV10 follows. Those numbers are for a cell that is held in this shape, and don't count as results. Elastic constants, with the atoms free and no field: C₁₁ = 210, C₁₂ = 52.7, C₁₃ = 8.3, C₃₃ = 42.5 and C₄₄ = −168 GPa. Piezoelectric stress coefficient, with x along a and y in the plane of a and b: e₂₂ = 0.17 C/m².", "The lowest vibration at Γ, at 6 cm⁻¹, is too near zero to tell whether the crystal would distort.", "The remaining notes are on the crystal's structure and ground state.", "At its size, the gap in r²SCAN+rVV10 is typically 20 to 40% too narrow, by our tests, and can be under half the real one."]}, "run_times": {"this_property": ["r²SCAN+rVV10 finite-difference Γ-point phonons with their ground state (9 atoms, 200 k-points): 37 s on 16 vCPUs (AMD EPYC).", "r²SCAN DFPT permittivity and Born charges with their ground state (9 atoms, 200 k-points, further k-points of its own for the field's response): 17 s on 16 vCPUs (AMD EPYC).", "r²SCAN+rVV10 single point with Berry-phase polarisation, 3 runs (9 atoms, 588 k-points): 24 to 40 s each on 4 vCPUs (Intel Xeon), summing to 1.7 min.", "r²SCAN+rVV10 single point with Berry-phase polarisation, 2 runs (9 atoms, 588 k-points): 14 to 15 s each on 16 vCPUs (AMD EPYC).", "Together these used 29 vCPU-minutes."]}}